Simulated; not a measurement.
{"title": "PH₂* → PH* + H*, at the two atoms of one dimer (Ge–PH₂ and Ge–H) on Ge(001)-2×1, strained by −3.0% in its plane", "sort": "decomposition of an adsorbed fragment", "process": "epitaxy on Ge from the vapour, or its doping, pretreatment or contamination", "equation": "PH₂* → PH* + H*", "surface": "Ge(001)-2×1, strained by −3.0% in its plane: rows of dimers, eight to a cell. It is clean but for the reacting site. The site is the two atoms of one dimer (Ge and Ge), of which the first bears PH₂ and the second H. In the equation, * marks a group on the surface.", "series": [{"series": "decomposition of an adsorbed fragment, as the strain changes (reaction: PH₂* → PH* + H*; crystal: Ge; face: (001)-2×1; cover of the other sites: none; other atom's group: H; at the two atoms of one dimer (Ge–PH₂ and Ge–H))", "what_changes": "the strain", "here": "strained by −3.0% in its plane"}, {"series": "decomposition of an adsorbed fragment, as the crystal changes (reaction: PH₂* → PH* + H*; face: (001)-2×1; cover of the other sites: none; site: the two atoms of one dimer; other atom's group: H; strain: strained by −3.0% in its plane)", "what_changes": "the crystal", "here": "Ge, at the two atoms of one dimer (Ge–PH₂ and Ge–H)"}, {"series": "decomposition of an adsorbed fragment, as the reaction changes (crystal: Ge; face: (001)-2×1; cover of the other sites: none; site: the two atoms of one dimer; other atom's group: H; strain: strained by −3.0% in its plane)", "what_changes": "the reaction", "here": "PH₂* → PH* + H*, at the two atoms of one dimer (Ge–PH₂ and Ge–H)"}], "method": {"slab": "The slab has 7 atomic layers, and was built, before its strain, at the bulk's r²SCAN+rVV10 lattice constants. Its lowest two layers are held, as is the underside's ending of H. The top's reconstruction and cover were chosen, and weren't tested against others. For this record DFT relaxed all but the 64 held atoms of the slab's 148 (Ge₁₁₂PH₃₅), in a periodic cell of 15.52 by 15.52 Å at 90° (2.41 nm²) that is 25 Å high.", "dft": "Plane-wave PAW DFT in our DFT code, with a cutoff of 510 eV (around which the plane waves fade out), the single k-point (0.25, 0.25), Gaussian smearing of 0.02 eV and a dipole correction. Structures were converged on r²SCAN+rVV10's own forces, to 0.03 eV/Å unless a doubt says otherwise, by our optimiser, in which a learned potential only chooses the next point. Each energy is then a single point with a search for lower electronic states, magnetic ones included. The values in HSE06-D3(BJ), rev-vdW-DF2 and RPBE are such single points on r²SCAN+rVV10's structures, and not those methods' own minima or saddles. RPBE has no dispersion term, so can put a state that dispersion binds, as it does a large adsorbed molecule, far too high.", "search": "Paths were searched with the potential PET-MAD (PET-MAD-S 1.6, learned from r²SCAN without spin), with D3(BJ) added. From 13 choices of reacting atoms it relaxed 103 poses with the bonds half made, tried to climb from 13 of them to saddles, and drove the bonds from 10 other starts, and found 11 paths, repeats included. The choices were of these sorts: the group's H moves to a surface Ge atom that is two bonds from its site, and its P atom bonds to a surface Ge atom that is bonded to its site; the group's H moves to a surface Ge atom that is two bonds from its site, and its P atom bonds to a surface Ge atom that is two bonds from its site; the group's H moves to a surface Ge atom that is two bonds from its site, and its P atom bonds to a surface Ge atom that is three or more bonds from its site; the group's H moves to a surface Ge atom that is three or more bonds from its site, and its P atom bonds to a surface Ge atom that is bonded to its site; the group's H moves to a surface Ge atom that is three or more bonds from its site, and its P atom bonds to a surface Ge atom that is two bonds from its site; the group's H moves to a surface Ge atom that is three or more bonds from its site, and its P atom bonds to a surface Ge atom that is three or more bonds from its site. 3 of the lowest paths were then tried in DFT. The record gives one that runs downhill from the gas if there is one, and otherwise the lowest, preferring those without side reactions. Each saddle has a negative curvature in DFT, and was followed down on both sides. A lower path, or another reaction altogether, may exist.", "zero_point_terms": "They are harmonic, from the vibrations of 12 atoms at and around the reacting bonds, with all the others held. Each is for r²SCAN+rVV10's own states, and needn't suit a method whose value is between others.", "warnings": "The optimiser's points go through the program's interface for dynamics, which can warn of a trajectory's energy whenever the search jumps to an unrelated structure. A real change of electronic state at a given structure shows against its single point, and is then listed as a doubt."}, "known_errors": ["This sort of step missed our check against measurements. Against a barrier that we estimated from the measured lifetime of SiH₃ on Si(001) and an assumed prefactor, with zero-point terms added and the lowest of our mechanisms, r²SCAN+rVV10 was 0.34 eV too low (36% of its size). On the same structures the error was 0.34 eV (37%) in HSE06-D3(BJ), 0.53 eV (56%) in rev-vdW-DF2, 0.40 eV (43%) in RPBE.", "In 94 random steps of this kind, a second search with two to four times the tries found a path more than 0.1 eV lower, or one with no barrier, in 6, where barriers averaged 1.0 eV. Six slower ones hadn't ended, and neither search can find a mechanism that wasn't among its routes.", "On our structures, mostly of non-metals, VASP's single points repeated 133 of r²SCAN+rVV10's barriers to 0.008 eV on average (1% of their mean size), and 159 reaction energies to 0.012 eV (1%). A finer k-mesh moved such values by under 0.01 eV on average (under 1%), and by 0.17 eV at most.", "Energies are electronic ones, extrapolated to no smearing, with no zero-point, thermal or entropy terms and no spin–orbit coupling. They hold for this slab and coverage, and the slab's size wasn't varied for this case."], "reacting_bonds": {"site_and_mechanism": "the group's H moves to a surface Ge atom that is two bonds from its site, and its P atom bonds to a surface Ge atom that is two bonds from its site", "bonds_to_form": ["H148–Ge7", "P146–Ge15"], "bonds_to_break": ["P146–H148"]}, "outcome": "Two saddles were found on the path.", "values": [{"quantity": "barrier", "definition": "The energy of saddle 1 less that of the surface before the step. It's the path's largest rise from a minimum to a later saddle. The path itself starts 0.13 eV above the latter, and no barrier between those two was calculated.", "eV": {"r²SCAN+rVV10": 1.33, "HSE06-D3(BJ)": 1.6, "rev-vdW-DF2": 1.16, "RPBE": 1.19}, "agreement": "The slab's 3 methods with dispersion span 0.44 eV, or 33% of r²SCAN+rVV10's value.", "zero_point_term_to_add_eV": {"r²SCAN+rVV10": -0.13}}, {"quantity": "reverse barrier", "definition": "The energy of saddle 1 less that of the path's end. It's the largest such rise on the way back from the path's end.", "eV": {"r²SCAN+rVV10": 0.93, "HSE06-D3(BJ)": 1.05, "rev-vdW-DF2": 0.71, "RPBE": 0.68}, "agreement": "The slab's 3 methods with dispersion span 0.34 eV, or 37% of r²SCAN+rVV10's value.", "zero_point_term_to_add_eV": {"r²SCAN+rVV10": -0.11}}, {"quantity": "reaction energy", "definition": "The energy of the path's end less that of the surface before the step. It's negative where the step releases energy. The product is the minimum in which this path ends, and may not be the lowest.", "eV": {"r²SCAN+rVV10": 0.4, "HSE06-D3(BJ)": 0.56, "rev-vdW-DF2": 0.44, "RPBE": 0.52}, "agreement": "The slab's 3 methods with dispersion agree on the sign, and span 0.16 eV, or 40% of r²SCAN+rVV10's value. RPBE, without dispersion, has the same sign as r²SCAN+rVV10.", "zero_point_term_to_add_eV": {"r²SCAN+rVV10": -0.02}}, {"quantity": "reaction energy to the lowest product found", "definition": "The same equation's energy, to the lowest product of a separate search over sites and conformers, which was built by rule and relaxed by DFT. No path to that product was calculated. This case's series take this value. Its route or site, before it relaxed: the group's P atom bridges to a Ge atom of the next dimer along the row, and what it loses takes that dimer's other atom. In it Ge15 is bonded to P146, Ge27, Ge16 and Ge31; Ge16 is bonded to H147, Ge28, Ge32 and Ge15; P146 is bonded to H148, Ge15 and Ge11; H147 is bonded to Ge16.", "eV": {"r²SCAN+rVV10": -0.09, "HSE06-D3(BJ)": 0.01, "rev-vdW-DF2": 0.04, "RPBE": 0.08}, "agreement": "The slab's 3 methods with dispersion disagree on the sign, and span 0.13 eV. RPBE, without dispersion, has the opposite sign to r²SCAN+rVV10."}], "rate_constants": {"about": "log₁₀ of rates in s⁻¹ over one saddle at one site, by harmonic transition-state theory. Each takes its method's energies, and r²SCAN+rVV10's quantum vibrations of the atoms that the zero-point terms cover, with those under 50 cm⁻¹ raised to that. The spread is that of the methods with dispersion. It isn't the whole error, since tunnelling, other paths, anharmonic motion and the other atoms' entropy are left out. None is given where a barrier is too low for the theory, or from a molecule that the method binds by under 3kT. They haven't been checked against measurements, and aren't rates of growth or etching.", "tables": [{"of": "From the surface before the step over saddle 1.", "rates": [{"celsius": 300, "log10_per_second": {"r²SCAN+rVV10": 2.2, "HSE06-D3(BJ)": -0.2, "rev-vdW-DF2": 3.7, "RPBE": 3.4}, "spread_in_decades": 3.9}, {"celsius": 400, "log10_per_second": {"r²SCAN+rVV10": 3.8, "HSE06-D3(BJ)": 1.8, "rev-vdW-DF2": 5.1, "RPBE": 4.9}, "spread_in_decades": 3.3}, {"celsius": 500, "log10_per_second": {"r²SCAN+rVV10": 5.0, "HSE06-D3(BJ)": 3.3, "rev-vdW-DF2": 6.2, "RPBE": 5.9}, "spread_in_decades": 2.9}]}, {"of": "Backwards from the path's end over saddle 1.", "rates": [{"celsius": 300, "log10_per_second": {"r²SCAN+rVV10": 6.4, "HSE06-D3(BJ)": 5.4, "rev-vdW-DF2": 8.3, "RPBE": 8.6}, "spread_in_decades": 2.9}, {"celsius": 400, "log10_per_second": {"r²SCAN+rVV10": 7.5, "HSE06-D3(BJ)": 6.7, "rev-vdW-DF2": 9.1, "RPBE": 9.4}, "spread_in_decades": 2.4}, {"celsius": 500, "log10_per_second": {"r²SCAN+rVV10": 8.4, "HSE06-D3(BJ)": 7.6, "rev-vdW-DF2": 9.8, "RPBE": 10.0}, "spread_in_decades": 2.2}]}]}, "notes": ["HSE06-D3(BJ)'s values are less sure, since the program warned of saddle 1 and saddle 2 (gap may close)."], "states": {"about": "All of these are r²SCAN+rVV10's, unless a key names another method. An atom's number is its place in the cell, and a bonded neighbour is any atom within about 1.3 times the sum of the covalent radii, which at a saddle can be a mere contact. Energies count from the surface before the step, with any arriving gas far away. An imaginary wavenumber is from DFT's curvature along a direction that the optimiser's model gave, so its size is a lower limit. Stiff vibrations are the harmonic ones above 1300 cm⁻¹, of the atoms around the reacting bonds alone. Bader's charges are left out where their basins were doubtful, and on a slab with covalent bonds between like atoms, where their signs can mislead. Löwdin's are on another scale, and are too positive by the electrons that their orbitals miss, as their mean shows. Atoms' moments are Hirshfeld's. A slab's gap and edges are those of the whole thin slab at its k-points, surface states and underside included, so they aren't the material's own. Those points omit Γ, so they can overstate even the slab's gap, and serve only to compare states. The dipole is the whole cell's, and is positive where its positive end is on top.", "in_order": [{"state": "the surface before the step", "is": "a minimum", "energy_eV": 0.0, "lengths_Å": {"H148–Ge7": 4.43, "P146–Ge15": 4.43, "P146–H148": 1.42}, "stiff_vibrations_per_cm": [2343, 2358], "bonded_neighbours_Å": {"Ge7": "Ge19 2.50, Ge23 2.50, Ge8 2.51", "Ge15": "Ge31 2.50, Ge27 2.50, Ge16 2.50", "P146": "H147 1.42, H148 1.42, Ge11 2.34", "H148": "P146 1.42"}, "loewdin_charges_e": {"Ge7": -0.09, "Ge15": -0.1, "P146": 0.01, "H148": 0.04, "mean of all atoms": 0.03}, "gap_eV": {"r²SCAN+rVV10": 0.79, "HSE06-D3(BJ)": 1.17}, "band_edges_from_the_vacuum_eV": {"r²SCAN+rVV10": {"highest_filled": -5.03, "lowest_empty": -4.24}, "HSE06-D3(BJ)": {"highest_filled": -5.15, "lowest_empty": -3.99}}, "dipole_e_Å": -0.11}, {"state": "the path's start", "is": "a minimum", "energy_eV": 0.13, "lengths_Å": {"H148–Ge7": 3.95, "P146–Ge15": 4.18, "P146–H148": 1.42}}, {"state": "saddle 1", "is": "a saddle", "energy_eV": 1.33, "lengths_Å": {"H148–Ge7": 1.67, "P146–Ge15": 5.16, "P146–H148": 2.02}, "angles_deg": {"P146–H148–Ge7": 139, "H148–P146–Ge15": 140}, "imaginary_wavenumber_per_cm": 876, "stiff_vibrations_per_cm": [2324], "bonded_neighbours_Å": {"Ge7": "H148 1.67, Ge23 2.46, Ge19 2.49, Ge8 2.55", "Ge15": "Ge16 2.50, Ge31 2.52, Ge27 2.53", "P146": "H147 1.43, Ge11 2.32", "H148": "Ge7 1.67"}, "loewdin_charges_e": {"Ge7": 0.11, "Ge15": -0.07, "P146": 0.03, "H148": -0.03, "mean of all atoms": 0.03}, "moments_muB": {"cell": 0.0, "P146": 0.47, "Ge7": 0.11}, "gap_eV": {"r²SCAN+rVV10": 0.11, "HSE06-D3(BJ)": 0.29}, "dipole_e_Å": -0.2}, {"state": "intermediate 1", "is": "a minimum", "energy_eV": 0.91, "lengths_Å": {"H148–Ge7": 1.54, "P146–Ge15": 4.23, "P146–H148": 3.99}}, {"state": "saddle 2", "is": "a saddle", "energy_eV": 1.02, "lengths_Å": {"H148–Ge7": 1.54, "P146–Ge15": 3.11, "P146–H148": 5.01}, "angles_deg": {"P146–H148–Ge7": 94, "H148–P146–Ge15": 140}, "imaginary_wavenumber_per_cm": 94, "stiff_vibrations_per_cm": [2030, 2324], "bonded_neighbours_Å": {"Ge7": "H148 1.54, Ge19 2.46, Ge23 2.46, Ge8 2.55", "Ge15": "Ge27 2.49, Ge16 2.51, Ge31 2.55", "P146": "H147 1.43, Ge11 2.31", "H148": "Ge7 1.54"}, "loewdin_charges_e": {"Ge7": 0.1, "Ge15": -0.04, "P146": -0.01, "H148": -0.02, "mean of all atoms": 0.03}, "moments_muB": {"cell": 0.0, "P146": 0.54}, "gap_eV": {"r²SCAN+rVV10": 0.11, "HSE06-D3(BJ)": 0.27}, "dipole_e_Å": -0.23}, {"state": "the path's end", "is": "a minimum", "energy_eV": 0.4, "lengths_Å": {"H148–Ge7": 1.54, "P146–Ge15": 2.44, "P146–H148": 5.88}, "stiff_vibrations_per_cm": [2027, 2325], "bonded_neighbours_Å": {"Ge7": "H148 1.54, Ge23 2.45, Ge19 2.46, Ge8 2.56", "Ge15": "Ge27 2.41, Ge16 2.49, Ge31 2.50, P146 2.44", "P146": "H147 1.43, Ge15 2.44, Ge11 2.45", "H148": "Ge7 1.54"}, "loewdin_charges_e": {"Ge7": 0.1, "Ge15": 0.09, "P146": -0.01, "H148": -0.03, "mean of all atoms": 0.03}, "gap_eV": {"r²SCAN+rVV10": 0.64, "HSE06-D3(BJ)": 0.99}, "dipole_e_Å": -0.15}]}, "structures": {"about": "Positions in Å of the reacting groups and the atoms that hold them, with the vacuum along +z. The slab is periodic in its plane, so two bonded atoms may be printed a cell apart. The minima and saddles are r²SCAN+rVV10's.", "the path's start": "Ge7 8.89 3.88 15.17; Ge8 11.24 3.86 15.95; Ge11 8.46 7.80 15.55; Ge15 8.25 11.61 15.98; Ge16 10.62 11.69 15.15; Ge19 7.81 1.92 14.27; Ge23 7.84 5.85 14.24; Ge27 7.87 9.80 14.30; Ge31 7.83 13.42 14.32; P146 7.67 7.86 17.74; H147 6.32 7.59 17.37; H148 7.96 6.49 17.98", "saddle 1": "Ge7 8.66 4.06 15.58; Ge8 11.17 3.92 16.01; Ge11 8.44 7.66 15.58; Ge15 8.25 11.62 16.01; Ge16 10.60 11.71 15.16; Ge19 7.81 2.06 14.37; Ge23 7.92 5.83 14.05; Ge27 7.84 9.75 14.36; Ge31 7.84 13.44 14.31; P146 7.65 6.73 17.55; H147 6.33 6.64 17.03; H148 7.94 4.85 16.87", "saddle 2": "Ge7 8.63 3.88 15.66; Ge8 11.15 3.89 16.02; Ge11 8.48 7.85 15.57; Ge15 8.24 11.42 15.91; Ge16 10.62 11.69 15.17; Ge19 7.84 2.01 14.27; Ge23 7.85 5.80 14.33; Ge27 7.90 9.72 14.12; Ge31 7.80 13.41 14.39; P146 7.79 8.81 17.55; H147 6.43 8.89 17.11; H148 7.81 3.83 16.97", "the path's end": "Ge7 8.62 3.92 15.70; Ge8 11.16 3.91 16.04; Ge11 8.47 8.04 15.53; Ge15 8.39 11.34 15.51; Ge16 10.82 11.67 15.13; Ge19 7.83 2.06 14.30; Ge23 7.81 5.87 14.44; Ge27 7.92 9.67 13.85; Ge31 7.74 13.51 14.45; P146 7.91 9.69 17.25; H147 6.53 9.70 16.89; H148 7.82 3.82 17.01"}, "run_times": ["relaxations with the learned potential PET-MAD and D3(BJ) (148 atoms): 72 s on 8 vCPUs (AMD EPYC).", "r²SCAN+rVV10 relaxation in our DFT code, with the learned potential PET-MAD choosing the steps, 13 runs (148 to 150 atoms): 138 to 1,117 s each on 16 vCPUs (AMD EPYC, Intel Xeon).", "r²SCAN+rVV10 single point in our DFT code, with a search for lower electronic states, 31 runs (148 atoms): 232 to 1,244 s each on 16 vCPUs (AMD EPYC, Intel Xeon, Intel Xeon 6975P-C).", "search for the step's paths with the learned potential PET-MAD and D3(BJ) (148 atoms): 2,134 s on 16 vCPUs (Intel Xeon).", "r²SCAN+rVV10 search for saddles and their ends in our DFT code, with the learned potential PET-MAD choosing the steps, 4 runs (148 atoms): 6,011 to 24,583 s each on 16 vCPUs (AMD EPYC, Intel Xeon).", "rev-vdW-DF2 single point in our DFT code, with a search for lower electronic states, 2 runs (148 atoms): 214 to 317 s each on 16 vCPUs (AMD EPYC 9755, Intel Xeon).", "RPBE single point in our DFT code, with a search for lower electronic states, 2 runs (148 atoms): 135 to 462 s each on 16 vCPUs (AMD EPYC, Intel Xeon).", "HSE06-D3(BJ) single point in our DFT code, with a search for lower electronic states, 2 runs (148 atoms): 39 to 42 s each on one H100.", "rev-vdW-DF2 single points on 3 structures in our DFT code, with a search for lower electronic states, 2 runs (148 atoms): 966 to 1,028 s each on 16 vCPUs (AMD EPYC).", "RPBE single points on 3 structures in our DFT code, with a search for lower electronic states, 2 runs (148 atoms): 893 to 1,275 s each on 16 vCPUs (AMD EPYC 9755, Intel Xeon).", "HSE06-D3(BJ) single points on 3 structures in our DFT code, with a search for lower electronic states, 2 runs (148 atoms): 128 to 173 s each on one H100.", "r²SCAN+rVV10 force constants by finite differences in our DFT code, 8 runs (148 atoms): 1,747 to 29,722 s each on 16 vCPUs (AMD EPYC, AMD EPYC 9755, Intel Xeon).", "search for the lowest product with the learned potential PET-MAD and D3(BJ) (148 atoms): 406 s on 16 vCPUs (AMD EPYC).", "a run of our DFT code that needed more memory (148 atoms): 1,257 s on 16 vCPUs (Intel Xeon)."]}